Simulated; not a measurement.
{"material": "amorphous C₆₁H₃₉ at 1.654 g/cm³", "family": "covalent amorphous films", "design": {"base": "C", "second": "H", "second_percent": 39, "third": null, "third_percent": 0, "fourth": null, "fourth_percent": 0, "packing": 65}, "nominal_atomic_percent": {"C": 61.0, "H": 39.0}, "method": "One cell of this glass, which learned potentials quenched from the melt and DFT then relaxed. One cell's values scatter about the glass's. Springs hindered gas molecules from forming while it was hot, and where there is Si they also hinder any O from bonding to C or H. The density is an input. So fast a quench leaves far more dangling bonds than a real film has, and the composition may really crystallise or unmix. VASP then calculated the cells in r²SCAN+rVV10 at one k-point, without spin. A cell counts as relaxed if no force is over 0.15 eV/Å. A learned potential proposes how the ions follow a strain or a field, and directions in which it slides are pinned. That can leave one cell's modulus a fifth too high. The moduli are Voigt's averages, an upper bound. Neighbours are counted within 0.4 Å of the sum of their covalent radii but not across four-membered rings, and their means are over the atoms other than hydrogen. The mean bond length averages each kind of bond's median, and leaves out bonds to hydrogen. The formation energy is from the elements' crystals and molecules, whose runs had their own cutoff and k-meshes, with no correction. The electrons' responses are plain r²SCAN's. The spectrum is of independent electrons on a finer mesh, with the empty bands raised by HSE06's shift. The index is at 633 nm, from ε∞ in a finite field, with that spectrum's dispersion. A defect's absorption can pull a cell's index below √ε∞.", "check_against_measurements": {"summary": "Against measurements on deposited films, at their measured densities, this method's mean error, and its root-mean-square error in a change, were: Young's modulus 15% high and 31% (9 cases, and 4 with no value); index 31% high and 76% (10 cases, and 7 with no value); dielectric constant κ 4% low and 23% (13 cases, and 1 with no value). Over amorphous materials of all sorts, they were 1% high and 2% for 50 bond lengths, and 1% high and 13% for 53 coordination numbers. The index did no better than predicting no change. No formation energy or thermal conductivity was compared.", "properties": {"Young's modulus": {"bar": "missed, with an error in a change of 31%, against a bar of 22% and 143% for predicting no change", "least_change_taken_as_resolved": "37%"}, "dielectric constant κ": {"bar": "missed, with an error in a change of 23%, against a bar of 15% and 40% for predicting no change", "least_change_taken_as_resolved": "27%"}, "mean bond length": {"bar": "missed, with an error in a change of 2.7% among films, against a bar of 2% and 22% for predicting no change", "least_change_taken_as_resolved": "4%"}, "mean coordination number": {"bar": "missed, with an error in a change of 13% (15% among films), against a bar of 10% and 69% for predicting no change", "least_change_taken_as_resolved": "17%"}}, "failed": {"refractive index": "an error in a change of 76%, against a bar of 3.5% and 18% for predicting no change"}}, "atoms_in_the_cell": {"C": 85, "H": 54}, "density_g_per_cm3": 1.654, "youngs_modulus_gpa": 82.073, "mean_coordination": 3.2, "mean_bond_length_angstrom": 1.44, "formation_energy_ev_per_atom": 0.127, "pressure_gpa": 1.238, "bulk_modulus_gpa": 67.386, "shear_modulus_gpa": 31.639, "hse06_gap_between_levels_at_gamma_ev": 0.579, "failures": ["It gave no response to a field. Its gap in r²SCAN is under 0.25 eV, which is too narrow for a finite field."], "structure_from_the_learned_potential": {"cubic_cell_side_angstrom": 10.259, "positions_angstrom": {"C": [[9.903, 9.624, 5.656], [3.505, 9.397, 10.134], [2.937, 6.082, 3.506], [6.705, 1.437, 7.173], [3.698, 3.453, 6.632], [8.624, 7.572, 0.521], [5.309, 6.248, 4.366], [0.848, 6.174, 6.556], [5.709, 4.855, 7.322], [8.916, 1.103, 0.276], [10.015, 7.317, 8.521], [9.065, 3.517, 4.986], [4.258, 1.458, 0.369], [6.341, 3.819, 0.892], [1.786, 5.818, 4.304], [4.07, 7.065, 3.934], [8.653, 10.046, 0.577], [4.192, 4.758, 7.152], [8.664, 2.261, 8.443], [3.214, 5.157, 2.458], [0.127, 4.928, 6.434], [4.082, 2.694, 1.096], [4.686, 10.203, 6.222], [2.423, 2.04, 5.107], [5.837, 7.462, 8.049], [4.917, 3.877, 1.089], [9.163, 8.819, 0.011], [1.399, 2.931, 8.999], [2.957, 2.764, 1.973], [7.549, 8.712, 5.556], [8.284, 2.32, 0.922], [6.187, 6.007, 8.224], [7.424, 9.82, 1.411], [3.14, 3.232, 5.421], [8.748, 9.211, 4.855], [4.433, 5.102, 1.65], [4.371, 9.321, 8.989], [5.602, 0.491, 7.304], [7.52, 9.439, 2.825], [8.725, 9.404, 3.512], [9.016, 3.313, 1.661], [8.487, 4.594, 1.705], [5.072, 9.904, 2.913], [2.364, 4.006, 2.387], [10.064, 8.618, 9.188], [2.488, 1.565, 2.563], [6.484, 1.893, 9.587], [0.519, 4.176, 8.83], [0.719, 7.183, 7.588], [1.83, 9.485, 2.137], [0.832, 9.365, 8.591], [4.952, 8.938, 5.412], [5.225, 6.246, 1.406], [6.104, 2.916, 4.013], [10.099, 4.442, 5.104], [3.916, 8.256, 4.87], [5.073, 0.241, 8.602], [6.603, 8.739, 0.689], [7.309, 7.441, 0.872], [9.094, 3.095, 7.355], [10.04, 4.108, 7.523], [4.697, 7.976, 8.551], [0.789, 4.807, 4.011], [8.446, 2.898, 6.11], [1.301, 0.449, 8.675], [2.083, 1.424, 3.934], [0.084, 2.935, 2.295], [6.846, 1.749, 4.637], [6.279, 8.876, 4.814], [5.239, 1.254, 9.614], [7.185, 4.9, 1.266], [2.753, 8.284, 0.301], [1.553, 8.444, 7.65], [3.37, 0.364, 0.613], [2.527, 0.384, 1.764], [1.025, 3.986, 2.893], [7.338, 1.991, 6.01], [9.523, 1.647, 9.325], [1.659, 6.518, 5.511], [1.933, 8.329, 1.405], [7.264, 1.865, 8.44], [6.6, 6.222, 1.207], [0.679, 1.614, 9.009], [7.014, 2.642, 0.472], [6.301, 9.297, 3.509]], "H": [[9.073, 5.379, 2.167], [6.202, 4.868, 6.353], [2.942, 8.718, 4.99], [1.208, 9.479, 3.011], [9.978, 0.46, 5.665], [2.164, 2.92, 8.225], [3.703, 10.082, 6.677], [1.555, 0.504, 4.126], [6.631, 8.13, 7.755], [3.8, 2.609, 7.312], [10.123, 2.161, 3.039], [1.162, 5.051, 8.855], [7.473, 9.23, 6.52], [2.565, 8.223, 7.986], [4.38, 9.199, 2.469], [6.748, 3.766, 3.806], [7.681, 1.474, 3.989], [4.555, 0.746, 5.49], [0.575, 9.242, 5.236], [6.057, 3.946, 7.816], [9.269, 6.706, 0.469], [2.306, 7.347, 5.685], [5.306, 3.237, 4.67], [1.943, 3.035, 9.944], [8.725, 3.248, 4.004], [3.826, 5.576, 6.531], [2.77, 7.356, 10.016], [5.326, 0.364, 2.15], [9.615, 9.707, 2.976], [9.235, 6.592, 8.687], [4.715, 7.193, 1.371], [1.368, 7.453, 1.692], [4.027, 7.207, 8.911], [6.868, 0.496, 1.372], [0.636, 2.394, 1.528], [3.741, 4.9, 8.146], [4.499, 0.179, 3.663], [6.604, 8.989, 9.889], [10.087, 4.253, 9.674], [5.841, 5.737, 9.224], [2.09, 1.489, 5.985], [3.209, 4.005, 4.673], [5.578, 8.743, 1.012], [6.197, 0.898, 4.64], [1.711, 8.926, 6.688], [7.712, 7.656, 5.846], [4.328, 7.539, 2.992], [2.31, 0.58, 8.286], [9.811, 9.301, 6.686], [5.661, 2.598, 3.074], [6.196, 6.518, 3.797], [5.515, 6.427, 5.412], [5.146, 5.188, 4.227], [7.277, 5.94, 8.26]]}}, "structure_relaxed_by_dft": {"cubic_cell_side_angstrom": 10.259, "positions_angstrom": {"C": [[9.874, 9.725, 5.768], [3.58, 9.332, 10.124], [2.924, 6.083, 3.468], [6.741, 1.372, 7.108], [3.677, 3.43, 6.622], [8.648, 7.546, 0.538], [5.268, 6.296, 4.359], [0.829, 6.164, 6.513], [5.726, 4.809, 7.314], [8.939, 1.072, 0.259], [9.992, 7.32, 8.489], [9.093, 3.447, 4.932], [4.297, 1.415, 0.327], [6.366, 3.791, 0.849], [1.774, 5.811, 4.259], [4.025, 7.101, 3.901], [8.641, 10.032, 0.57], [4.202, 4.736, 7.135], [8.713, 2.177, 8.383], [3.223, 5.137, 2.44], [0.126, 4.902, 6.388], [4.099, 2.674, 1.037], [4.68, 10.216, 6.22], [2.43, 1.992, 5.075], [5.937, 7.353, 8.145], [4.925, 3.85, 1.035], [9.152, 8.79, 0.015], [1.421, 2.93, 8.985], [2.97, 2.742, 1.913], [7.478, 8.832, 5.619], [8.322, 2.307, 0.888], [6.196, 5.872, 8.315], [7.417, 9.83, 1.423], [3.104, 3.21, 5.414], [8.667, 9.431, 4.974], [4.451, 5.072, 1.637], [4.445, 9.257, 8.974], [5.659, 0.43, 7.272], [7.51, 9.588, 2.879], [8.678, 9.648, 3.62], [9.04, 3.284, 1.655], [8.518, 4.563, 1.7], [5.046, 9.979, 2.92], [2.38, 3.984, 2.352], [10.057, 8.603, 9.181], [2.498, 1.548, 2.506], [6.521, 1.884, 9.521], [0.497, 4.146, 8.795], [0.704, 7.178, 7.551], [1.782, 9.482, 2.026], [0.844, 9.353, 8.599], [4.903, 8.946, 5.389], [5.252, 6.207, 1.438], [6.085, 3.173, 4.164], [10.115, 4.409, 5.055], [3.855, 8.282, 4.855], [5.132, 0.175, 8.599], [6.614, 8.694, 0.78], [7.338, 7.4, 0.946], [9.143, 3.007, 7.279], [10.045, 4.058, 7.47], [4.758, 7.908, 8.498], [0.792, 4.776, 3.973], [8.493, 2.81, 6.037], [1.339, 0.423, 8.702], [2.113, 1.382, 3.885], [0.101, 2.887, 2.283], [6.731, 1.863, 4.579], [6.238, 8.913, 4.816], [5.269, 1.22, 9.574], [7.211, 4.859, 1.261], [2.879, 8.194, 0.335], [1.562, 8.415, 7.65], [3.406, 0.317, 0.566], [2.527, 0.355, 1.691], [1.043, 3.94, 2.86], [7.355, 1.915, 5.933], [9.564, 1.613, 9.302], [1.62, 6.528, 5.456], [1.951, 8.287, 1.347], [7.315, 1.802, 8.384], [6.634, 6.186, 1.238], [0.724, 1.606, 9.037], [7.048, 2.621, 0.416], [6.271, 9.39, 3.534]], "H": [[9.093, 5.353, 2.174], [6.229, 4.925, 6.352], [2.884, 8.751, 4.989], [1.083, 9.502, 2.848], [10.189, 0.508, 5.627], [2.177, 2.922, 8.194], [3.714, 10.094, 6.71], [1.632, 0.427, 4.064], [6.805, 7.985, 7.976], [3.774, 2.587, 7.307], [10.138, 2.123, 3.045], [1.112, 5.045, 8.849], [7.258, 9.343, 6.584], [2.537, 8.147, 8.062], [4.413, 9.278, 2.386], [6.809, 3.939, 3.886], [7.464, 1.565, 3.818], [4.531, 0.78, 5.511], [0.437, 9.082, 5.433], [6.07, 3.854, 7.719], [9.288, 6.675, 0.439], [2.225, 7.393, 5.603], [5.49, 3.543, 4.989], [1.978, 3.075, 9.926], [8.735, 3.201, 3.948], [3.842, 5.562, 6.514], [3.003, 7.228, 10.125], [5.315, 0.506, 2.221], [9.58, 9.993, 3.124], [9.2, 6.601, 8.648], [4.76, 7.161, 1.481], [1.367, 7.417, 1.629], [3.998, 7.163, 8.712], [6.816, 0.474, 1.298], [0.64, 2.337, 1.509], [3.752, 4.883, 8.134], [4.405, 0.174, 3.67], [6.558, 8.915, 9.974], [10.037, 4.191, 9.624], [5.747, 5.589, 9.272], [2.133, 1.407, 5.947], [3.161, 3.996, 4.674], [5.602, 8.687, 1.145], [5.971, 1.104, 4.558], [1.791, 8.91, 6.708], [7.696, 7.794, 5.95], [4.275, 7.602, 2.972], [2.347, 0.544, 8.303], [9.707, 9.562, 6.829], [5.414, 3.011, 3.319], [6.166, 6.542, 3.795], [5.461, 6.507, 5.409], [5.092, 5.234, 4.252], [7.277, 5.732, 8.443]]}}, "run_times": ["melt and quenches on learned NEPs in LAMMPS, and an anneal on PET-MAD-S 1.6, 6 runs (138 to 139 atoms): 8,185 to 9,519 s each on 4 vCPUs (AMD EPYC).", "r²SCAN+rVV10 relaxation in VASP, 5 runs (138 to 139 atoms): 390 to 1,040 s each on 16 vCPUs (AMD EPYC, Intel Xeon).", "a step, with no result, 4 runs: 36 to 159 s each on 16 vCPUs (AMD EPYC, Intel Xeon).", "r²SCAN+rVV10 elastic constants in VASP, 5 runs (138 to 139 atoms): 616 to 1,527 s each on 16 vCPUs (AMD EPYC, Intel Xeon).", "HSE06 levels in VASP, 4 runs (138 to 139 atoms): 66 to 559 s each on 16 vCPUs (AMD EPYC, Intel Xeon).", "r²SCAN optical spectrum in VASP, 4 runs (138 to 139 atoms): 327 to 1,404 s each on 16 vCPUs (AMD EPYC)."]}